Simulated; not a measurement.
{"title": "A matched pair for the selective deposition of Ru: Ru(tmm)(CO)₃, with EtSH as the inhibitor, on Ru(0001) and on SiO₂", "precursor": "Ru(tmm)(CO)₃ [tricarbonyl(trimethylenemethane)ruthenium]", "inhibitor": "EtSH [ethanethiol]", "co-reactant": "H₂ [hydrogen]", "series": ["Selective deposition: Ru(tmm)(CO)₃ [tricarbonyl(trimethylenemethane)ruthenium], after each inhibitor, on two surfaces. The first is bare Ru(0001), and the second is amorphous SiO₂ with 4.1 OH per nm²"], "method": "Plane-wave PAW DFT, on periodic slabs. Learned potentials quenched any glass and proposed the poses and paths, and r²SCAN+rVV10 refined the lowest, so it gives the structures, bond lengths and charges. The other functionals' energies are single points on those structures, with hybrids only where the slab has a gap. A lower pose or path may exist, and only a few sorts of first reaction were searched. On a layer those were up to three sorts at what is left of the surface, and one attack on the inhibitor.", "known_errors": "Such calculations failed our test of whether they predict a measured selectivity. A kinetic rule, which we fixed beforehand, turned their energies into a call of growth on one surface, on the other, or with no selectivity. It was right for 22 of 50 published cases (44%), where always saying “no selectivity” is right for 25. Of the 25 selective cases it got 6 and had 3 backwards, and it called 9 of the other 25 selective. Where all the functionals agreed it was right for 19 of 38. On 24 further cases it got 11, as does that same guess. This tests the slabs, the energies and that rule together, and says nothing of any one energy's accuracy. The simpler comparisons of rates that are given here weren't tested themselves, and neither they nor the methods' agreement should be read as a forecast of whether or where a film grows. Each surface is one small, ideal patch, which is taken to stay as it is. A rate is that of the most reactive site that was found, however scarce, so a face with few such sites can seem as reactive as one with many. Steps, grain boundaries, dirt, later reactions, the precursor's decomposition in the gas and the growth of nuclei are left out, so a ratio of first steps' rates isn't a film's selectivity. This method's transition states missed our check against measurements: r²SCAN+rVV10 put 18 of 19, mostly of small molecules on silicon and metals, lower against the gas than experiments do, and was off by 0.38 eV on average (76% of their mean size, or 3.7 decades in a rate at 250 °C), and rev-vdW-DF2 by 0.30 eV (59%). A second check judged r²SCAN+rVV10's mean errors by pass marks that we fixed beforehand. Its measurements are mostly of small molecules, and its desorptions mostly of weakly bound ones, near 200 K. The 55 free-energy barriers to desorption from metals were 22% off, mostly too high, which passes, but is no better than guessing one value for all (rev-vdW-DF2 was 30% off, mostly too low, and misses). Without Au and Ag r²SCAN+rVV10's error is 32%, which would miss. The 31 on bare oxides and graphite were 18% off, which passes (rev-vdW-DF2 was 29% off, and misses). The 20 prefactors of desorption were 1.5 decades off, mostly too high, which only just passes, but is no better than guessing one value for all. The 16 free-energy barriers to a first reaction on metals were 26% off, mostly too low, which misses (rev-vdW-DF2 was 26% off, mostly too low, and misses). The 14 free-energy barriers to a layer's decomposition on metals were 51% off, mostly too high, which misses, and is no better than guessing one value for all (rev-vdW-DF2 was 50% off, and misses). The worst was four times too high, in a perfect layer that left its fragments no free site, and 3 more layers gave no value. The 10 chances that a precursor reacts at a collision were 4.2 decades off, too high in 8, which misses, and is no better than guessing one value for all (rev-vdW-DF2 was 4.0 decades off, too high in 8, and misses). About half of those references are our estimates from the dose that saturates a face, whereas the calculation is for its best site. The 12 chances that H₂ or CH₄ reacts at a collision with a metal were 1.6 decades off, too high in 12, which passes (rev-vdW-DF2 was 1.0 decades off, too high in 10, and passes). The 43 full layers' densities were 27% off, which misses. On metals the outcome was right for 42 of 43 molecules that react on heating, and 18 of 27 that leave whole, which misses. Another 5 of its slowest cases hadn't ended. No rate was checked for a precursor of Mo, Ru or Hf, on a native oxide, or for any precursor on a layer. The SiO₂ slab isn't in its lowest form. The values here count from the slab as it was prepared, unless they say otherwise.", "definitions": "Energies are electronic ones, in eV, with no zero-point term. A binding energy, a top and a reaction energy count from the surface and the molecule apart, and are negative where they lie lower. A reaction's top is its highest saddle, or what stands in for one, and its products may lie higher still. Its barrier is that top above the whole molecule's bound state, as it's given. No barrier was searched between that state and the gas or a path's start, so the desorption barrier is taken as the binding's size. A reaction's values are those of the site where its path was followed, and its product may lie lower at another. A table of the fastest reaction's rates takes each method's own fastest at each temperature. But on a layer each reaction's way in from the gas was followed too, and gives the top where it's the harder step. A layer's loss counts from the intact layer, with any co-reactant apart. It's that of one of the better-held molecules, so a weaker one may go sooner, and the last ones later. A method that has no value for it is given r²SCAN+rVV10's in the fates. Those and the uptakes are a freshly dosed layer's, before any co-reactant. A star marks what is bound to the surface, and ·H a molecule or ligand that has taken up a hydrogen.", "rates": {"about": "Rates are by transition-state theory, from each named method's energies on r²SCAN+rVV10's structures, with a value for each temperature. The spread is the range of the methods' logarithms. rev-vdW-DF2 and optB88-vdW are close kin, so their agreement shows little. Gases are ideal, with their translation, rigid rotation, symmetry number and spin. Calculated vibrations are r²SCAN+rVV10's harmonic ones, of the whole molecule and of the surface's light atoms that it engages. A small imaginary one counts as real, and any under 50 cm⁻¹ is raised to that. Estimated vibrations come from a rule of ours, which turns a gas's rigid motions into soft vibrations and is fitted to calculated ones, so their prefactors are only typical ones. On 919 calculated states, most of them outside that fit, it misses the free energy's thermal part by 12% on average (about 13-fold in a rate at 280 °C), and by far more with bulky ligands, so it's shifted to match a like calculated state where there is one. For a bulky precursor that is bonded or reacting on an insulator's layer, that shift instead comes from fits of ours to how tightly its structure is held, made on about 4,000 calculated states. With each face left out in turn, they miss those states' thermal part by 5% on average (about threefold in a rate at 250 °C). They're less sure in the most crowded states, and at a top that is no saddle. On a conductor's layer the same fits are used, and are less sure, since they were made on insulators. They're corrected there by half of their mean miss on the clean face, for that precursor or else for others. Every site is taken to cover 0.2 nm², to match the calculated one, to ignore its neighbours and to trap each molecule that strikes it while it's empty. Desorption follows from that by detailed balance. “At once” marks a constant over kT/h, about 10¹³ s⁻¹, where this theory fails and no spread is given. A reaction's rate is how fast an unreacted site is converted for good, if that were its only reaction. A product can fall back until its by-product leaves, or until a further step uses it up, which is assumed to take a second. Only the time that a site spends unreacted is counted, so a rate can exceed that step's. A layer's group that leaves as a molecule counts as lost only once it's in the gas. An H atom that splits off an arriving molecule on a metal is assumed not to return. The rate includes the wait for a molecule, so it can't exceed the collisions, and methods that all reach that limit may still differ on the barrier. Tunnelling, other conformers and a weakly bound molecule's free gliding are left out, so the spread isn't the whole error. These are single steps on an ideal face, and not rates of growth.", "celsius": [150, 250, 350], "pressures_Pa": {"precursor": 10, "inhibitor": 100, "co-reactant": 100}}, "surfaces": {"Ru(0001)": {"is": "bare Ru(0001)", "work_function_eV": {"r²SCAN+rVV10": 5.15}}, "SiO₂": {"is": "amorphous SiO₂ with 4.1 OH per nm²", "note": "This is one patch of 1.5 nm² of one glass, whose sites differ from each other and from other patches'. It has strained small rings, and hollows about 5 Å deep.", "its_form_here": "These are the values of another form of the surface, 0.02 eV below the prepared one in r²SCAN+rVV10, to which it relaxed once a molecule was taken off.", "slab's_band_edges_from_the_vacuum_eV": {"r²SCAN+rVV10": {"highest_filled": -7.92, "lowest_empty": -1.73}, "HSE06-D3(BJ)": {"highest_filled": -8.86, "lowest_empty": -1.55}}}}, "precursor_on_the_clean_surfaces": {"Ru(0001)": {"cell": "1.01 nm², 64 atoms before the gas, 3×3 k-points and 540 eV", "doubts": ["Some of these results are doubtful; see the notes after them."], "whole_molecule": {"held_by": "10 bonds between its C and the face's Ru, 3 bonds between its Ru and the face's Ru and 1 bond between its O and the face's Ru", "shortest_distances_Å": {"its C to the face's Ru": 2.0, "its Ru to the face's Ru": 2.66, "its O to the face's Ru": 2.19}, "its_most_stretched_bond": "Ru–C, by 61%", "bader_charge_of_the_bound_molecule_e": -1.39, "binding_energy_eV": {"r²SCAN+rVV10": -4.17, "rev-vdW-DF2": -3.54, "optB88-vdW": -3.2, "spread": "0.97 eV (23%)"}, "vibrations": "calculated", "desorption": {"log10_prefactor_per_second_at_250_C": 18.9, "log10_rate_constant_per_second": {"r²SCAN+rVV10": [-32.3, -22.5, -15.8], "rev-vdW-DF2": [-24.7, -16.3, -10.7], "optB88-vdW": [-20.7, -13.1, -8.0], "spread": [11.6, 9.4, 7.8]}}}, "fastest_reaction_by_r²SCAN+rVV10_at_250_C": {"equation": "Ru(tmm)(CO)₃ → C₇H₅O₃Ru* + H*, by C–H scission", "doubts": ["Its top is the highest structure on the lowest way through all that DFT's search calculated, and may be no true saddle.", "Some of these results are doubtful; see the notes after them."], "sort": "scission of one of its C–H bonds", "lengths_at_its_top_Å": {"C–H, parting": 1.57}, "bader_charge_of_the_gas's_atoms_at_its_end_e": -1.74, "reaction_energy_eV": {"r²SCAN+rVV10": -4.55, "rev-vdW-DF2": -3.88, "optB88-vdW": -3.49, "spread": "1.06 eV (23%)"}, "vibrations": "calculated", "log10_prefactor_per_second_at_250_C": 13.1, "notes_on_the_results": {"doubts": ["An approximate top stands in for its transition state, so its rate is rough."]}}, "other_reactions": [{"equation": "Ru(tmm)(CO)₃ → Ru(tmm)(CO)₂* + CO*", "doubts": ["Some of these results are doubtful; see the notes after them."], "r²SCAN+rVV10": {"reaction_energy_eV": -4.26}, "notes_on_the_results": {"doubts": ["At 250 °C its product mostly falls back.", "Its top has no imaginary vibration among the atoms that were moved, so it's very flat, or needs more of the face to move.", "Its reaction energy is that of a lower form of the product, to which no way was calculated."]}}], "notes_on_the_results": {"doubts": ["The bound molecule has a bond far longer than in the gas (Ru–C, by 61%), so it's only loosely called whole. Its binding, and the barriers that count from it, are those of a molecule that has already opened or partly come apart."]}}, "SiO₂": {"cell": "1.45 nm², 101 atoms before the gas, 1×1 k-points and 540 eV", "whole_molecule": {"held_by": "1 hydrogen bond between its O and the face's H", "shortest_distances_Å": {"its O to the face's H": 2.04}, "bader_charge_of_the_bound_molecule_e": 0.04, "binding_energy_eV": {"r²SCAN+rVV10": -0.86, "rev-vdW-DF2": -0.73, "optB88-vdW": -1.06, "HSE06-D3(BJ)": -0.93, "ωB97M-V": -0.89, "spread": "0.33 eV (38%)"}, "vibrations": "calculated", "desorption": {"log10_prefactor_per_second_at_250_C": 17.6, "log10_rate_constant_per_second": {"r²SCAN+rVV10": [8.8, 10.5, 11.6], "rev-vdW-DF2": [10.3, 11.7, 12.7], "optB88-vdW": [6.3, 8.5, 9.9], "HSE06-D3(BJ)": [7.9, 9.8, 11.0], "ωB97M-V": [8.4, 10.2, 11.4], "spread": [4.0, 3.2, 2.8]}}}, "fastest_reaction_by_r²SCAN+rVV10_at_250_C": {"equation": "O–H* + Ru(tmm)(CO)₃ → O–Ru(CO)₃(tmm·H)*", "doubts": ["Some of these results are doubtful; see the notes after them."], "sort": "addition of the face's O–H to its tmm ligand and its Ru", "lengths_at_its_top_Å": {"O–H, parting": 1.51, "H–C, forming": 1.3, "Ru–O, forming": 3.41}, "bader_charge_of_the_gas's_atoms_at_its_end_e": 0.73, "reaction_energy_eV": {"r²SCAN+rVV10": -1.23, "rev-vdW-DF2": -1.05, "optB88-vdW": -1.39, "HSE06-D3(BJ)": -1.19, "ωB97M-V": -1.33, "spread": "0.34 eV (28%)"}, "vibrations": "calculated", "log10_prefactor_per_second_at_250_C": 12.0, "notes_on_the_results": {"doubts": ["By r²SCAN+rVV10 at 250 °C its product mostly falls back, so its rate rests on the assumed further step, and would be higher if that is quicker.", "Its reaction energy is that of a lower form of the product, to which no way was calculated."]}}, "other_reactions": [{"equation": "Ru(tmm)(CO)₃ → Ru(tmm)(CO)₂* + CO", "doubts": ["Some of these results are doubtful; see the notes after them."], "r²SCAN+rVV10": {"reaction_energy_with_the_by_product_in_the_gas_eV": 0.93}, "notes_on_the_results": {"doubts": ["Its saddle is very loose, or another motion's."]}}]}}, "inhibitor_on_the_clean_surfaces": {"Ru(0001)": {"cell": "1.01 nm², 64 atoms before the gas, 3×3 k-points and 510 eV", "whole_molecule": {"held_by": "2 bonds between its S and the face's Ru", "shortest_distances_Å": {"its S to the face's Ru": 2.3}, "bader_charge_of_the_bound_molecule_e": 0.01, "binding_energy_eV": {"r²SCAN+rVV10": -1.94, "rev-vdW-DF2": -1.69, "optB88-vdW": -1.6, "spread": "0.34 eV (18%)"}, "vibrations": "calculated", "desorption": {"log10_prefactor_per_second_at_250_C": 17.4, "log10_rate_constant_per_second": {"r²SCAN+rVV10": [-4.7, -0.4, 2.4], "rev-vdW-DF2": [-1.7, 2.0, 4.4], "optB88-vdW": [-0.7, 2.8, 5.1], "spread": [4.0, 3.2, 2.7]}}}, "fastest_reaction_by_r²SCAN+rVV10_at_250_C": {"equation": "EtSH → SEt* + H*, by S–H scission", "sort": "scission of its S–H bond", "lengths_at_its_top_Å": {"S–H, parting": 1.42}, "bader_charge_of_the_gas's_atoms_at_its_end_e": -0.52, "vibrations": "calculated and estimated", "log10_prefactor_per_second_at_250_C": 12.5}, "other_reactions": [{"equation": "EtSH → C₂H₅S* + H*"}, {"equation": "EtSH → C₂H₅S* + H*, by C–H scission", "doubts": ["Some of these results are doubtful; see the notes after them."], "notes_on_the_results": {"doubts": ["Another proposed path, which might be lower, came to nothing in DFT.", "Its reaction energy is that of a lower form of the product, to which no way was calculated."]}}]}, "SiO₂": {"cell": "1.45 nm², 101 atoms before the gas, 1×1 k-points and 540 eV", "whole_molecule": {"held_by": "2 hydrogen bonds between its S and the face's H", "shortest_distances_Å": {"its S to the face's H": 2.38}, "bader_charge_of_the_bound_molecule_e": 0.08, "binding_energy_eV": {"r²SCAN+rVV10": -0.8, "rev-vdW-DF2": -0.8, "optB88-vdW": -0.97, "HSE06-D3(BJ)": -0.91, "ωB97M-V": -0.79, "spread": "0.18 eV (22%)"}, "vibrations": "calculated", "desorption": {"log10_prefactor_per_second_at_250_C": 16.1, "log10_rate_constant_per_second": {"r²SCAN+rVV10": [7.9, 9.5, 10.5], "rev-vdW-DF2": [8.0, 9.5, 10.6], "optB88-vdW": [5.9, 7.9, 9.2], "HSE06-D3(BJ)": [6.6, 8.5, 9.7], "ωB97M-V": [8.0, 9.6, 10.6], "spread": [2.1, 1.7, 1.4]}}}, "fastest_reaction_by_r²SCAN+rVV10_at_250_C": {"equation": "OH* + EtSH → SEt* + H₂O", "sort": "condensation of its S–H with the face's O–H group", "lengths_at_its_top_Å": {"S–H, parting": 2.23, "Si–O, parting": 1.98, "H–O, forming": 0.97, "Si–S, forming": 2.25}, "reaction_energy_with_the_by_product_in_the_gas_eV": {"r²SCAN+rVV10": 0.5, "rev-vdW-DF2": 0.47, "optB88-vdW": 0.36, "HSE06-D3(BJ)": 0.39, "ωB97M-V": 0.46, "spread": "0.14 eV (28%)"}, "desorption_barrier_of_the_by_product_eV": {"r²SCAN+rVV10": 0.2, "rev-vdW-DF2": 0.06, "optB88-vdW": 0.13, "HSE06-D3(BJ)": 0.06, "ωB97M-V": 0.17, "spread": "0.14 eV (70%)"}, "vibrations": "calculated", "log10_prefactor_per_second_at_250_C": 11.4}, "other_reactions": [{"equation": "EtSH → SEt* + H*, by S–H scission, opening one of the face's Si–O bonds", "notes_on_the_results": {"doubts": ["At 250 °C its product mostly falls back.", "A path with a saddle 0.22 eV lower was passed over, for its poorer product or its other stages."]}}]}}, "inhibitor_layers": {"Ru(0001)": {"form": "a layer of C₂H₅S from EtSH, held by S–Ru bonds (EtSH → C₂H₅S* + ½ H₂)", "molecules_in_the_cell": 10, "molecules_per_nm2": 6.3, "height_Å": 5.3, "bonds_to_the_face": {"S–Ru": {"for_each_molecule": 2.6, "mean_Å": 2.36}}, "share_of_the_face_hidden_from_above": 0.98, "widest_opening_from_above_Å": 0.7, "widest_opening_with_one_missing_Å": 0.7, "energy_of_adding_the_first_eV": {"r²SCAN+rVV10": -2.73, "rev-vdW-DF2": -2.5, "optB88-vdW": -2.42, "spread": "0.31 eV (11%)"}, "loss_by_heat": {"equation": "C₂H₅S* → C₂H₅* + S*", "doubts": ["Some of these results are doubtful; see the notes after them."], "reaction_energy_eV": {"r²SCAN+rVV10": -0.01, "rev-vdW-DF2": 0.01, "optB88-vdW": 0.02, "spread": "0.03 eV"}, "vibrations": "calculated and estimated", "log10_rate_of_crossing_its_top_per_molecule_per_second": {"r²SCAN+rVV10": [3.3, 5.2, 6.4], "rev-vdW-DF2": [3.9, 5.6, 6.8], "optB88-vdW": [3.5, 5.3, 6.6], "spread": [0.6, 0.4, 0.4]}, "notes_on_the_results": {"doubts": ["By r²SCAN+rVV10 at 250 °C its product mostly falls back, so its rate of crossing is an upper limit on its decomposing by this path.", "In C₂H₅S* → C₂H₅* + S* nothing was followed to the gas. Its products lie where the path ended, which may be far above their lowest places. So the molecule may decompose nearly as fast as it crosses that top.", "The layer is crowded, in that its weakest molecule gains 1.5 eV less than a lone one in r²SCAN+rVV10. Any one molecule's loss can relieve that, so a fast loss may only thin the layer."]}}, "loss_by_H₂": {"equation": "C₂H₅S* + H₂ → EtSH + H*", "doubts": ["Some of these results are doubtful; see the notes after them."], "reaction_energy_with_the_by_product_in_the_gas_eV": {"r²SCAN+rVV10": 0.92, "rev-vdW-DF2": 0.86, "optB88-vdW": 0.92, "spread": "0.06 eV (7%)"}, "vibrations": "calculated", "log10_rate_per_molecule_per_second": {"r²SCAN+rVV10": [-5.0, -3.1, -1.9], "rev-vdW-DF2": [-5.4, -3.5, -2.2], "optB88-vdW": [-5.5, -3.6, -2.3], "spread": [0.5, 0.5, 0.4]}, "notes_on_the_results": {"doubts": ["The layer is crowded, in that its weakest molecule gains 1.5 eV less than a lone one in r²SCAN+rVV10. Any one molecule's loss can relieve that, so a fast loss may only thin the layer."]}}}, "SiO₂": {"no_layer": "No layer was built, since by r²SCAN+rVV10 the whole molecule leaves within a second even at 100 °C, and no reaction that was found would leave a lasting product within an hour at 1 kPa and up to 400 °C."}}, "precursor_on_a_full_layer": {"Ru(0001)": {"note": "These take the layer as given, though r²SCAN+rVV10 doesn't show it to stay at 150 or 250 or 350 °C.", "cell": "1.57 nm², with 180 atoms in the slab and its layer, 2×2 k-points and a cutoff of 540 eV", "whole_molecule": {"held_by": "no bond or hydrogen bond, going by distances", "shortest_distances_Å": {"its H to an inhibitor's H": 2.27}, "height_of_its_Ru_above_the_undisturbed_layer's_highest_heavy_atom_Å": 3.4, "bader_charge_of_the_bound_molecule_e": -0.01, "binding_energy_eV": {"r²SCAN+rVV10": -0.43, "rev-vdW-DF2": -0.28, "optB88-vdW": -0.45, "spread": "0.17 eV (40%)"}, "vibrations": "estimated", "desorption": {"log10_rate_constant_per_second": {"r²SCAN+rVV10": ["at once", "at once", "at once"], "rev-vdW-DF2": ["at once", "at once", "at once"], "optB88-vdW": ["at once", "at once", "at once"]}}}, "fastest_reaction_by_r²SCAN+rVV10_at_250_C": {"equation": "Ru(tmm)(CO)₃ → C₇H₅O₃Ru* + H*, by C–H scission", "doubts": ["Its way in between the inhibitors wasn't followed all the way from the gas, and may have a higher point.", "Some of these results are doubtful; see the notes after them."], "sort": "scission of one of its C–H bonds", "lengths_at_its_top_Å": {"C–H, parting": 1.62}, "reaction_energy_eV": {"r²SCAN+rVV10": 1.83, "rev-vdW-DF2": 2.15, "optB88-vdW": 1.96, "spread": "0.32 eV (17%)"}, "vibrations": "estimated", "log10_prefactor_per_second_at_250_C": 11.3, "notes_on_the_results": {"doubts": ["By r²SCAN+rVV10 at 250 °C its H could return within a second, so its rate holds only if that H is carried off.", "The search moved inhibitors by up to 2.3 Å across the face, and the energies include that. No barrier to those moves was calculated, so the layer may block more than this shows."]}}, "other_reactions": [{"equation": "Ru(tmm)(CO)₃ → Ru(tmm)(CO)₂* + CO*", "doubts": ["Its way in between the inhibitors wasn't followed all the way from the gas, and may have a higher point.", "Some of these results are doubtful; see the notes after them."], "r²SCAN+rVV10": {"reaction_energy_eV": 1.98}, "notes_on_the_results": {"doubts": ["At 250 °C its product mostly falls back.", "Its saddle wasn't followed down to the reactants and the products.", "The search moved inhibitors by up to 2.2 Å across the face, and the energies include that. No barrier to those moves was calculated, so the layer may block more than this shows."]}}]}}, "precursor_on_a_layer_with_one_molecule_missing": {"Ru(0001)": {"note": "These take the layer as given, though r²SCAN+rVV10 doesn't show it to stay at 150 or 250 or 350 °C.", "cell": "1.57 nm², with 172 atoms in the slab and its layer, 2×2 k-points and a cutoff of 540 eV", "whole_molecule": {"held_by": "no bond or hydrogen bond, going by distances", "shortest_distances_Å": {"its C to an inhibitor's H": 2.74}, "height_of_its_Ru_above_the_undisturbed_layer's_highest_heavy_atom_Å": 3.2, "bader_charge_of_the_bound_molecule_e": -0.01, "binding_energy_eV": {"r²SCAN+rVV10": -0.52, "rev-vdW-DF2": -0.38, "optB88-vdW": -0.54, "spread": "0.16 eV (31%)"}, "vibrations": "estimated", "desorption": {"log10_rate_constant_per_second": {"r²SCAN+rVV10": [12.7, "at once", "at once"], "rev-vdW-DF2": ["at once", "at once", "at once"], "optB88-vdW": [12.5, "at once", "at once"]}}}, "other_reactions": [{"equation": "Ru(tmm)(CO)₃ → C₇H₅O₃Ru* + H*, by C–H scission", "doubts": ["Some of these results are doubtful; see the notes after them."], "r²SCAN+rVV10": {"reaction_energy_eV": 0.47}, "notes_on_the_results": {"doubts": ["Its saddle wasn't followed down to the reactants and the products.", "The search moved inhibitors by up to 2.3 Å across the face, and the energies include that. No barrier to those moves was calculated, so the layer may block more than this shows."]}}]}}, "comparison": {"about": "These are calculated steps on ideal slabs, and no forecast of whether or where a film grows, even where the methods agree. A rule that we built on such steps called 22 of 50 published cases of selective deposition rightly (44%), where always saying “no selectivity” gets 25. What follows comes from the same states as the rates above. The precursor's uptake is how often an empty site gains it for at least a second. Where the bound molecule stays that long, every collision is assumed to count, less any that a calculated saddle before that state turns back. Otherwise it's the collisions times the chance of its likeliest reaction that leaves its central atom there. It has a range where a product can fall back or carry that atom off, or where the whole molecule, if it ignored its neighbours, would fill most sites but leaves within a second, as the further step that uses that state up takes a second or no time. Where r²SCAN+rVV10 has a by-product leave within that second, its calculated exit is the further step, and gives no range. By our own criterion the inhibitor stays where a lone molecule takes the layer's form within 100 s at 100 Pa, and then can't return to the gas within a second. A form that loses an H to a metal, or an acidic one to a bare metallic nitride's N or a metal's adsorbed O (whose hop to the metal is assumed), stays instead unless it's over 0.2 eV uphill in free energy, with that H adsorbed or gone as H₂ at 0.1 Pa, and always where we lack the H's energy. The layer is then taken to be complete, unless heat removes one of its molecules, or takes one over the top of a scission on a metal (other than a β hydrogen's), within a second, which may only thin it, and the precursor then has no rate. Nor has it where a form that wouldn't last crosses such a top, or loses one of two fragments other than H, sooner than it returns to the gas. Otherwise, where no form stays the surface is taken to be clean, though a few molecules may still break there, and where only another form does, whose layer wasn't calculated, the precursor has no rate. A layer is full by our own cut-off on what a further molecule gains, and a missing molecule's site is as it was before the inhibitor came. Further bonds, cross-links and reactions of a molecule's leftover ligands are left out, and only a few sorts of loss were searched. A form that has given off a by-product is assumed not to return, though on a hydroxylated oxide it might, by taking a neighbouring OH's proton.", "the_inhibitor's_fate": {"Ru(0001)": {"r²SCAN+rVV10": ["thins or decomposes", "thins or decomposes", "thins or decomposes"], "rev-vdW-DF2": ["thins or decomposes", "thins or decomposes", "thins or decomposes"], "optB88-vdW": ["thins or decomposes", "thins or decomposes", "thins or decomposes"]}, "SiO₂": {"r²SCAN+rVV10": ["reacts too slowly to stay", "reacts too slowly to stay", "reacts too slowly to stay"], "rev-vdW-DF2": ["reacts too slowly to stay", "reacts too slowly to stay", "reacts too slowly to stay"], "optB88-vdW": ["reacts too slowly to stay", "reacts too slowly to stay", "reacts too slowly to stay"], "HSE06-D3(BJ)": ["reacts too slowly to stay", "reacts too slowly to stay", "reacts too slowly to stay"], "ωB97M-V": ["reacts too slowly to stay", "reacts too slowly to stay", "reacts too slowly to stay"]}}, "log10_of_the_precursor's_uptake_on_Ru(0001)_over_that_on_SiO₂": {"without the inhibitor": {"r²SCAN+rVV10": [7.6, 8.0, "7.0 to 9.6"], "rev-vdW-DF2": [8.5, "7.9 to 9.6", "7.5 to 11.0"], "optB88-vdW": [4.5, "4.7 to 6.4", "4.8 to 8.3"], "spread": [4.0, 3.3, 2.7]}}, "at_250_C": {"the inhibitor": "By r²SCAN+rVV10, on Ru(0001) the inhibitor thins or decomposes, and on SiO₂ it reacts too slowly to stay. On Ru(0001) heat breaks up a better-held molecule of the layer in very roughly 10^-5 s (C₂H₅S* → C₂H₅* + S*, +0.0 eV), though its fragments may rejoin. What that leaves can differ from the calculated gap.", "without the inhibitor": "By r²SCAN+rVV10, on Ru(0001) the precursor binds by 4.2 eV and stays, and is assumed to be taken up at every collision, which is an upper limit, as any barrier on its way in is left out. On Ru(0001) its bound state already has a bond far longer than in the gas, and so is partly reacted. On SiO₂ the precursor is taken up by reacting (O–H* + Ru(tmm)(CO)₃ → O–Ru(CO)₃(tmm·H)*), at about 10^-4 s⁻¹. Its calculated uptake is at least tenfold faster on Ru(0001) by all 3 methods."}}, "run_times": {"about": "Measured hours of all the calculations that this pair draws on, most of which other records share. A card is a GPU.", "programs": ["dft", "dft", "PET-MAD-S 1.6.0", "dft-python", "simple-dftd3 1.7"], "r²SCAN+rVV10": {"core_hours": 1657.48, "card_hours": 0.61}, "rev-vdW-DF2": {"core_hours": 359.58}, "optB88-vdW": {"core_hours": 297.81}, "HSE06-D3(BJ)": {"core_hours": 1.34, "card_hours": 0.09}, "ωB97M-V": {"core_hours": 4.88, "card_hours": 0.19}, "searches, and other runs": {"core_hours": 715.97, "card_hours": 0.3}}}